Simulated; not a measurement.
{"formula": "Sc4CoNi2Au", "space_group": "R-3m", "property": "Mössbauer parameters", "of": {"nucleus": "197Au"}, "method": {"name": "r²SCAN", "program": "dft", "known_error": "Those of linear gold(I) were 11 to 38% too small, and those of square-planar gold(III) up to 1.9 mm/s off, most of all where the measured one is near zero. These runs use the DFT code's usual PAW data, as the ground state did."}, "notes": ["The hyperfine field rests on the calculated magnetic order, leaves out its orbital and dipolar parts, which can be as large, and isn't given as a value. It has hardly been tested at this nucleus, and may be several times off.", "Spin–orbit coupling is left out, which can move the gradients at and beside Au. In our tests it moved some heavy elements' by next to nothing, and Bi's in Bi₂Se₃ by over half.", "The gradients are those of the magnetic state, whose order, uneven filling of the orbitals or slight distortion can give a site a gradient or an asymmetry that the structure's symmetry forbids.", "The line was fitted to shifts from −1.47 to +2.45 mm/s, so one outside that range may be further off.", "The remaining notes are on the crystal's structure and ground state.", "r²SCAN puts the magnetic metals Cr, Fe and Co too low in energy beside many of their compounds, so one that has been made can seem unstable, most of all where that element is among its competing phases.", "r²SCAN can give a metal moments that are too large, or that the real one lacks, and can choose the wrong order."], "values": {"sites": {"Au": {"isomer_shift_mm_per_s": null, "quadrupole_splitting_mm_per_s": -0.56, "Vzz_1e21_V_per_m2": -5.33, "asymmetry": 0, "Vzz_axis": "along c (towards a neighbouring Sc)", "contact_hyperfine_field_T": null}}}, "structure": {"cell": {"a": 4.545, "c": 22.425}, "sites": [["Sc", "6c", 0, 0, 0.1198], ["Sc", "6c", 0, 0, 0.3712], ["Co", "3a", 0, 0, 0], ["Ni", "6c", 0, 0, 0.253], ["Au", "3b", 0, 0, 0.5]], "relaxed_in": "r²SCAN", "starting_structure": "a calculated one from the Alexandria database"}, "ground_state": {"method": "r²SCAN", "program": "dft", "energy_above_hull_meV_per_atom": 31, "magnetic_order": "antiferromagnetic"}, "notes_on_the_results": {"notes": ["The parameters are for atoms at rest. Velocities are for the γ ray of 77.3 keV. The splitting has the sign of eQVzz, for the ground level's tabulated quadrupole moment Q of +547 mb (Stone, IAEA, INDC(NDS)-0833, 2021).", "At Au the isomer shift comes out as +6.53 mm/s.", "At Au the calculation gives a contact hyperfine field of zero.", "By Löwdin's projections in the DFT code, Au's d orbitals hold 9.56 electrons, and dxy + dx²−y² − (dxz + dyz)/2 − dz² is 0.00, with z along the axis of Vzz. These counts move charge from anions to cations, so they compare only between sites with like neighbours, and to about 0.03 electron. A positive imbalance makes Vzz more positive, but uneven p orbitals, which aren't counted, often outweigh it.", "The isomer shift is against a source in Pt, from the density at the nucleus by a straight line that is fitted to the measured shifts of 12 sites. It misses those by nearly a fifth of their range, so the shift isn't given as a value."]}, "run_times": {"this_property": ["r²SCAN single point with electric field gradients (16 atoms, 784 k-points, spin-polarised): 2.7 min on 16 vCPUs (Intel Xeon).", "r²SCAN single point with electric field gradients on a coarser k-mesh as a check (16 atoms, 432 k-points, spin-polarised): 52 s on 16 vCPUs (Intel Xeon).", "r²SCAN single point (16 atoms, 432 k-points, spin-polarised): 52 s on 16 vCPUs (AMD EPYC).", "Together these used 70 vCPU-minutes."]}}